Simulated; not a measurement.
{"formula": "Co3(P2O7)2", "space_group": "P-1", "property": "band gap", "method": {"name": "HSE06, without phonons or spin–orbit coupling", "program": "dft", "known_error": "In our tests on 44 magnetic insulators of 3d metals, HSE06 missed the measured gap, mostly an edge of absorption, by 0.7 eV on average, and was usually too wide."}, "notes": ["Whether the gap is direct is judged in the zone of the magnetic cell, which is twice as large as the crystal's primitive cell and folds its bands.", "The remaining notes are on the crystal's structure and ground state.", "r²SCAN+U can choose the wrong magnetic order, or give one to a crystal that really has none."], "caution": "The crystal's structure or ground state is in some doubt; see the notes after the results.", "structure": {"cell": {"a": 5.597, "b": 6.877, "c": 7.297, "alpha": 98.12, "beta": 91.21, "gamma": 108.53}, "sites": [["Co", "1a", 0, 0, 0], ["Co", "2i", 0.354, 0.5227, 0.3263], ["P", "2i", 0.0752, 0.2992, 0.6792], ["P", "2i", 0.3596, 0.6968, 0.932], ["O", "2i", 0.0115, 0.0953, 0.7439], ["O", "2i", 0.1445, 0.6631, 0.4245], ["O", "2i", 0.1527, 0.4733, 0.8584], ["O", "2i", 0.2375, 0.8545, 0.903], ["O", "2i", 0.3033, 0.3567, 0.5551], ["O", "2i", 0.4061, 0.2897, 0.1828], ["O", "2i", 0.4301, 0.6896, 0.131]], "relaxed_in": "r²SCAN+U (U = 2.3 eV on Co)", "starting_structure": "a calculated one from the Materials Project"}, "values": {"band_gap_eV": 1.85, "gap_type": "indirect, but nearly direct", "least_direct_gap_eV": 1.86, "sizes_of_the_largest_moments_within_atomic_spheres_μB": {"Co": 3.01, "O": 0.14}}, "ground_state": {"method": "r²SCAN+U", "program": "dft", "energy_above_hull_meV_per_atom": 87, "band_gap_eV": 0.91, "magnetic_order": "antiferromagnetic", "kind_of_order_is_decided_in_this_method": false}, "notes_on_the_results": {"notes": ["The remaining notes are on the crystal's structure and ground state.", "Another structure of this formula, one from the Materials Project in space group P2_1/c, lies 46 meV per atom below the crystal."]}, "run_times": {"this_property": ["HSE06 single point with band energies (42 atoms, 18 k-points, bands at 8 k-points, spin-polarised): 90 s on 32 vCPUs (AMD EPYC)."]}}